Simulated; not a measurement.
{"formula": "LaCeSbBr2", "space_group": "P3m1", "property": "magnetic ground state among collinear orders", "method": {"name": "r²SCAN+rVV10", "program": "dft", "known_error": "On compounds of Ce, Yb and the actinides in our tests, it told rightly whether a magnet has a net moment or is an antiferromagnet in 29 of 41, and gave moments to 30 of 43 that have no magnetic order. Its competing phases and elements may have used any of our builds. Put on one zero, their energies agreed within 0.13 meV per atom in nine of ten, but about one magnetic run in fifty ended in another state."}, "notes": ["The moments are spins alone, and a site's is that within a sphere whose radius is about 0.4 of its atom's shortest bond.", "The values with spin–orbit coupling rest on a further run, with no atom moved and the spins started along c. All the others leave it out. A small change in Ce's spin doesn't show that the coupling matters little.", "The polarisation is averaged over about 0.1 eV.", "r²SCAN leaves the 4f electron of trivalent Ce at the Fermi level, which can make an insulator a metal. A partly filled 4f shell has several states in r²SCAN, and a calculation can end in one that is up to 0.1 eV per atom above the lowest.", "Without a U, r²SCAN+rVV10 can turn an insulating oxide or halide with moments into a metal.", "r²SCAN+rVV10 can give a metal moments that are too large, or that the real one lacks, and can choose the wrong order.", "The moment on Ce is the spin alone, without the orbital moment, which opposes the spin and is usually larger."], "caution": "Some of these results are doubtful; see the notes after them.", "structure": {"cell": {"a": 4.462, "c": 9.957}, "sites": [["La", "1a", 0, 0, 0], ["Ce", "1b", "1/3", "2/3", 0.3672], ["Sb", "1c", "2/3", "1/3", 0.1853], ["Br", "1a", 0, 0, 0.5368], ["Br", "1b", "1/3", "2/3", 0.8256]], "relaxed_in": "r²SCAN+rVV10", "starting_structure": "a calculated one from the Open Quantum Materials Database"}, "values": {"magnetic_order": "ferromagnetic", "kind_of_order_is_decided_in_this_method": false, "net_moment_μB_per_formula_unit": 1.22, "magnetisation_T": 0.083, "site_moments_μB": {"Ce": 1.11}, "spin_polarisation_at_fermi_level_percent": 39, "with_spin_orbit": {"sizes_of_spin_moments_μB": {"Ce": 1.07}, "net_spin_moment_μB_per_formula_unit": 1.12}, "without_it_on_the_same_k_points": {"sizes_of_spin_moments_μB": {"Ce": 1.09}, "net_spin_moment_μB_per_formula_unit": 1.13}, "list_of_orders": [{"order": "parallel spins", "energy_meV_per_magnetic_atom": 0}, {"order": "spins opposed in none of the Ce–Ce pairs at 4.46 Å and all at 10.00 Å", "energy_meV_per_magnetic_atom": 1.1}, {"order": "spins opposed in 2/3 of the Ce–Ce pairs at 4.46 Å and none at 10.00 Å", "energy_meV_per_magnetic_atom": 1.5}, {"order": "spins opposed in 2/3 of the Ce–Ce pairs at 4.46 Å and all at 10.00 Å", "energy_meV_per_magnetic_atom": 1.6}]}, "ground_state": {"method": "r²SCAN+rVV10", "program": "dft", "energy_above_hull_meV_per_atom": 14}, "notes_on_the_results": {"notes": ["By their coarse meshes of k-points, the list's energies can be several meV off.", "The crystal's relaxation moved far from the starting structure.", "The magnetic order is undecided, since the lowest states are too close to rank with confidence. One of them has opposed spins and no net moment, and the values are for another.", "No state is clearly lower than this one, of those found from 12 collinear starts. The list's distances and energies, per Ce, are from rougher runs with fewer k-points, on the structure relaxed from parallel spins. With the two compared states relaxed and with the full k-points, the best other state lies 0.2 meV per Ce lower. That is so slight that parallel spins are shown by convention. The list leaves out the state without moments, which lies at +567."]}}